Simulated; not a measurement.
{"formula": "LaGaO3", "space_group": "I4/mcm", "property": "electric field gradients and quadrupole couplings", "method": {"name": "r²SCAN", "program": "dft", "known_error": "In our tests on 74 crystals, 83 quadrupole couplings of various elements lay typically 10% from the measured ones, and within 25% four times in five, though small ones can be far off."}, "notes": ["The gradients are for atoms at rest. Vzz is the tensor's principal value of largest size. A coupling is the size of eQVzz/h, for the isotope's tabulated quadrupole moment Q (Stone, IAEA, INDC(NDS)-0833, 2021). A site's number counts its element's sites in the structure's order.", "The remaining notes are on the crystal's structure and ground state.", "The gap in r²SCAN is typically 20 to 30% too narrow, by our tests."], "values": {"sites": {"La": {"Vzz_1e21_V_per_m2": -14.5, "asymmetry": 0.0, "isotope": "139La", "quadrupole_coupling_size_MHz": 72.4, "highest_NQR_line_MHz": 15.5}, "Ga": {"Vzz_1e21_V_per_m2": -0.36, "asymmetry": 0.0, "Vzz_axis": "along c (towards a neighbouring O)", "isotope": "69Ga", "quadrupole_coupling_size_MHz": 1.48, "highest_NQR_line_MHz": 0.742}, "O1": {"Vzz_1e21_V_per_m2": 5.03, "asymmetry": 0.0, "isotope": "17O", "quadrupole_coupling_size_MHz": 3.11, "highest_NQR_line_MHz": 0.934}, "O2": {"Vzz_1e21_V_per_m2": 5.32, "asymmetry": 0.12, "isotope": "17O", "quadrupole_coupling_size_MHz": 3.3, "highest_NQR_line_MHz": 0.986}}}, "measured": ["Measured on LaGaO3 (Pnma): quadrupole coupling 2 MHz (for Ga, for ⁶⁹Ga, by solid-state NMR, on a powder)."], "structure": {"cell": {"a": 5.471, "c": 7.847}, "sites": [["La", "4b", 0, 0.5, 0.25], ["Ga", "4c", 0, 0, 0], ["O", "4a", 0, 0, 0.25], ["O", "8h", 0.1996, 0.6996, 0]], "relaxed_in": "r²SCAN", "starting_structure": "a calculated one from the Open Quantum Materials Database"}, "ground_state": {"method": "r²SCAN", "program": "dft", "energy_above_hull_meV_per_atom": 6, "magnetic_order": "none"}, "notes_on_the_results": {"notes": ["By Löwdin's projections, Ga's p orbital along the axis of Vzz holds 0.47 electrons, and the two across it 0.47 each on average. These counts move charge from anions to cations, so they compare only between sites with like neighbours, and to about 0.03 electron. In our tests an imbalance of under 0.2 electron followed the gradient poorly.", "The remaining notes are on the crystal's structure and ground state.", "The crystal lies 6 meV per atom above another structure of this formula, a measured one (COD 1526869) in space group Pnma."]}, "run_times": {"this_property": ["r²SCAN single point with electric field gradients (10 atoms, 7×7×7 k-mesh): 8 s on 4 vCPUs (AMD EPYC).", "r²SCAN single point (10 atoms, 7×7×7 k-mesh): 8 s on 4 vCPUs (AMD EPYC).", "Together these used 64 vCPU-seconds."]}}